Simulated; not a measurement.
{"formula": "CeMg2Si2", "space_group": "P4/mmm", "property": "band gap", "method": {"name": "HSE06, without phonons or spin–orbit coupling", "program": "dft", "known_error": "In our tests HSE06 closed several narrow gaps, of up to 0.3 eV, and an optical one of 0.75 eV. A zero can also be false where the real crystal has a lower symmetry."}, "notes": ["The remaining notes are on the crystal's structure and ground state.", "r²SCAN leaves the 4f electron of trivalent Ce at the Fermi level, which can make an insulator a metal. A partly filled 4f shell has several states in r²SCAN, and a calculation can end in one that is up to 0.1 eV per atom above the lowest.", "r²SCAN can give a metal moments that are too large, or that the real one lacks, and can choose the wrong order."], "caution": "Some of these results are doubtful; see the notes after them.", "structure": {"cell": {"a": 4.237, "c": 5.83}, "sites": [["Ce", "1a", 0, 0, 0], ["Mg", "2e", 0, 0.5, 0.5], ["Si", "2h", 0.5, 0.5, 0.197]], "relaxed_in": "r²SCAN", "starting_structure": "a calculated one from the Materials Project"}, "values": {"band_gap_eV": 0.0}, "ground_state": {"method": "r²SCAN", "program": "dft", "energy_above_hull_meV_per_atom": 0, "band_gap_eV": 0.0, "magnetic_order": "antiferromagnetic"}, "notes_on_the_results": {"notes": ["HSE06's state is the lower of two that were found with the d or f orbitals filled differently, by 6 meV per atom."]}, "run_times": {"this_property": ["HSE06 single point with band energies, 2 runs (10 atoms, 105 k-points, bands at 12 k-points, spin-polarised): 6.8 to 8.7 min each on 16 vCPUs (AMD EPYC).", "PBEsol+U single point, 2 runs (10 atoms, 12 k-points, spin-polarised): 5 to 6 s each on 4 vCPUs (AMD EPYC).", "PBEsol+U search for the lowest filling of the orbitals (10 atoms, 12 k-points, spin-polarised, light settings): 10 s on 4 vCPUs (AMD EPYC).", "Together these used 4.1 vCPU-hours."]}}